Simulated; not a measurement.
{"formula": "Ba2Ir3O10", "space_group": "C2/m", "property": "Mössbauer parameters", "of": {"nucleus": "193Ir"}, "method": {"name": "r²SCAN", "program": "dft", "known_error": "These runs use the DFT code's usual PAW data, as the ground state did."}, "notes": ["The hyperfine field rests on the calculated magnetic order, leaves out its orbital and dipolar parts, which can be as large, and isn't given as a value. It has hardly been tested at this nucleus, and may be several times off.", "Spin–orbit coupling is left out, which can move the gradients at and beside Ir. In our tests it moved some heavy elements' by next to nothing, and Bi's in Bi₂Se₃ by over half.", "The gradients are those of the magnetic state, whose order, uneven filling of the orbitals or slight distortion can give a site a gradient or an asymmetry that the structure's symmetry forbids.", "The gradient at Ir depends on how its open d shell is filled, which spin–orbit coupling, left out here, can change. In our tests on four salts of Fe with nearly degenerate d orbitals, the splittings were mostly 1.6 to 3 times too large.", "Where the asymmetry is near 1, the signs and Vzz's axis say little.", "The remaining notes are on the crystal's structure and ground state.", "Without a U, r²SCAN can turn an insulating oxide or halide with moments into a metal.", "The magnetic orders were compared without spin–orbit coupling, which is strong on Ir, and can change which is lowest.", "r²SCAN can give a metal moments that are too large, or that the real one lacks, and can choose the wrong order."], "caution": "The crystal's structure or ground state is in some doubt; see the notes after the results.", "structure": {"cell": {"a": 18.256, "b": 6.082, "c": 7.629, "beta": 112.65}, "sites": [["Ba", "4i", 0.114, 0, 0.7195], ["Ba", "4i", 0.2154, 0, 0.3035], ["Ir", "4g", 0, 0.2474, 0], ["Ir", "4i", 0.3226, 0, 0.9846], ["Ir", "4i", 0.4211, 0, 0.5332], ["O", "4e", 0.25, 0.25, 0], ["O", "4h", 0, 0.295, 0.5], ["O", "4i", 0.022, 0, 0.1752], ["O", "4i", 0.2707, 0, 0.7288], ["O", "4i", 0.3675, 0, 0.2613], ["O", "4i", 0.4754, 0, 0.816], ["O", "8j", 0.1087, 0.2555, 0.017], ["O", "8j", 0.1428, 0.2703, 0.4574]], "relaxed_in": "r²SCAN", "starting_structure": "a calculated one from the Alexandria database"}, "values": {"sites": {"Ir1": {"isomer_shift_mm_per_s": -0.23, "quadrupole_splitting_mm_per_s": -3.13, "Vzz_1e21_V_per_m2": -18.9, "asymmetry": 0.67, "Vzz_axis": "along b", "contact_hyperfine_field_T": null}, "Ir2": {"isomer_shift_mm_per_s": -0.07, "quadrupole_splitting_mm_per_s": 0.54, "Vzz_1e21_V_per_m2": 3.07, "asymmetry": 0.97, "contact_hyperfine_field_T": null}, "Ir3": {"isomer_shift_mm_per_s": 0.62, "quadrupole_splitting_mm_per_s": 4.1, "Vzz_1e21_V_per_m2": 26.3, "asymmetry": 0.23, "Vzz_axis": "towards a neighbouring O", "contact_hyperfine_field_T": null}}, "mean_isomer_shift_mm_per_s": 0.1}, "ground_state": {"method": "r²SCAN", "program": "dft", "energy_above_hull_meV_per_atom": 28, "magnetic_order": "antiferromagnetic"}, "notes_on_the_results": {"notes": ["The parameters are for atoms at rest. Velocities are for the γ ray of 73 keV. The splitting has the sign of eQVzz, for the ground level's tabulated quadrupole moment Q of +751 mb (Stone, IAEA, INDC(NDS)-0833, 2021). A site's number counts its element's sites in the structure's order.", "At Ir1 the calculation gives a contact hyperfine field of size 21.3 T.", "At Ir2 the asymmetry is so near 1 that the quadrupole splitting and Vzz have no sign.", "At Ir2 the calculation gives a contact hyperfine field of size 55.3 T.", "At Ir3 the calculation gives a contact hyperfine field of size 76.4 T.", "By Löwdin's projections in the DFT code, Ir1's d orbitals hold 6.88 electrons, and dxy + dx²−y² − (dxz + dyz)/2 − dz² is −0.14, with z along the axis of Vzz; Ir2's d orbitals hold 6.73 electrons, and dxy + dx²−y² − (dxz + dyz)/2 − dz² is −0.06, with z along the axis of Vzz; Ir3's d orbitals hold 6.62 electrons, and dxy + dx²−y² − (dxz + dyz)/2 − dz² is +0.04, with z along the axis of Vzz. These counts move charge from anions to cations, so they compare only between sites with like neighbours, and to about 0.03 electron. A positive imbalance makes Vzz more positive, but uneven p orbitals, which aren't counted, often outweigh it.", "The isomer shift is against Ir metal, from the density at the nucleus by a straight line that is fitted to the measured shifts of 7 sites. So few sites make the known error itself unsure, and five of them are complex ions, which we calculated in salts of our own choice.", "The remaining notes are on the crystal's structure and ground state.", "In its magnetic order, a distortion shifts atoms by up to 0.01 Å, which is averaged out in the structure that is given.", "Spin–orbit coupling takes the ground state's density of states at the Fermi level from 0.17 to 0.29 per eV per atom."]}, "run_times": {"this_property": ["r²SCAN single point with electric field gradients (60 atoms, 150 k-points, spin-polarised): 84 s on 60 vCPUs (Intel Xeon).", "r²SCAN single point with electric field gradients on a coarser k-mesh as a check (60 atoms, 100 k-points, spin-polarised): 4.1 min on 16 vCPUs (Intel Xeon).", "r²SCAN single point (60 atoms, 128 k-points, spin-polarised): 10 min on 16 vCPUs (AMD EPYC).", "Together these used 5.2 vCPU-hours."]}}